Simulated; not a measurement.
{"property": "XPS core-level shifts at a defect", "host": "monoclinic HfO₂", "formula": "HfO2", "space_group": "P2_1/c", "defect": "P on a site of Hf", "symbol": "P_Hf(-1)", "charge": -1, "series": ["Core-level shifts of P in monoclinic HfO₂", "Core-level shifts of the host's atoms around a guest on a site of Hf in monoclinic HfO₂"], "method": "Every value is calculated by DFT, and not measured, in the plane-wave PAW program VASP 6.6.1. The cell has 144 sites, on a lattice from r²SCAN in our DFT code, with one mean-value k-point, a cutoff of 410 eV and the PAW files Hf_sv_GW, O and P_GW. The start is the lowest state of this charge in an earlier search of many sites, shapes and spins, in r²SCAN and HSE06. Its relaxation is in the meta-GGA r²SCAN, as a closed shell. That state's bonds, charges and core levels are used to choose at most three atoms, within 5.5 Å of the defect. On that structure, r²SCAN, the screened hybrid HSE06 and the GGA PBEsol give each one's binding energy as the difference of two total energies (ΔSCF), without and with a whole core hole. Its electron leaves the cell, the valence electrons relax, and the atoms and the other core electrons are held. The hole has no spin, and there is no spin–orbit coupling. Such an energy holds a constant of the PAW file, so only its shift is given, from a reference in the same supercell. Our own code aligns each cell with the perfect one by its far atoms' core levels, and takes out the potential of a charged defect's images, as Kumagai and Oba's point charges (Phys. Rev. B 89, 195205) in the crystal's calculated static permittivity. Bader charges are from critic2, with the smooth valence density summed in the whole density's basins, so they can differ from all-electron ones. The warm-ups start from neutral atoms' density, which in a charged cell draws a harmless warning from VASP's mixer (BRMIX).", "definitions": "A positive shift is to a higher binding energy. It's that between two peaks of one sample, with one Fermi level, in the limit of few defects. A defect that moves the Fermi level also moves all the peaks together, which isn't counted. A charged defect's own potential is counted, with no screening by free carriers or by a nearby defect of the other sign. The initial-state part is from the Kohn–Sham core level in the ground state, and the screening part is the rest, which is negative where the electrons screen the hole better than at the reference. The final state is the one that an SCF with a closed shell reached, and there are no satellites, widths or intensities. Few atoms lie beside a dilute defect, so a shift doesn't show that its peak could be seen. A small v is a vacancy.", "lab_check": "This method missed its lab check, whose mark was a mean miss of 25%. On 36 shifts of a host's atom with one or two known bonds changed, r²SCAN's mean miss was 0.63 eV, or 56% of the measured shifts' mean size (59% in HSE06 and 52% in PBEsol). Of the 34 that were measured at 0.3 eV or more, it gave 33 the right sign and 1 almost no shift, but it gave the smaller shift of Si–H in silicon the wrong sign. All are lines of O, C, Si, Ge or As, so no metal's line was checked, and none was measured at a lone defect in a bulk crystal. They are of the same bond at a surface, at an interface or in a film, where its strain, screening and charge differ. Our shift was too large in 13 of the 14 where our defect was charged (mostly O–H), and too small in 15 of the 22 where it was neutral. On 6 shifts between two forms of a guest, mostly in heavily doped or implanted samples, r²SCAN's mean miss was 2.55 eV (89%), with every sign right. Most of that miss is from two shifts in SiO₂ between forms of opposite charge, which it made about 2.5 times too large.", "known_error": "In our tests in r²SCAN, a cell about twice as large moved 35 shifts at 16 charged defects by a mean 0.02 eV (1.5% of their mean size) and at most 0.08, and 12 shifts at 6 neutral ones by a mean 0.04 eV (6%) and at most 0.15, at a deep defect in silicon. A cutoff of 600 eV with harder PAW files for the light elements moved 20 shifts by a mean 0.01 eV (0.7%). Like atoms' core levels in the perfect cells differ by up to 0.04 eV, and mostly by under 0.01, so a shift of under 0.1 eV means little. Searching 47 defects again, with three times the random moves, found a state that was over 0.1 eV lower at 5 of their 154 stable charges (3%), all in oxides.", "notes": ["In our tests on a few gas molecules, the frozen core of this PAW file for P made P 2p shifts about 8% larger than all-electron ΔSCF's in PySCF."], "lines": [{"line": "P 2p", "atom": "P1", "which": "the defect's own P", "neighbours_in_r²SCAN": "3 O at 1.65 to 1.70 Å", "Bader_charge_in_r²SCAN_e": 2.27, "against": "the line of P_Hf(+1) in the same crystal", "shift_eV": {"r²SCAN": -2.76, "HSE06": -2.7, "PBEsol": -2.47}, "agreement_between_methods": "The three methods agree on the sign. They span 0.29 eV, or 11% of their mean size.", "parts_in_r²SCAN_eV": {"initial_state": -2.73, "screening": -0.03}, "alignment_and_images_included_in_r²SCAN_eV": -0.36, "reference_sites_in_r²SCAN": [{"neighbours": "4 O at 1.54 to 1.60 Å", "Bader_charge_e": 3.69}]}, {"line": "O 1s", "atom": "O2", "which": "the O whose bonds the defect changes most, or one of several such, which is on or near a site of its own, 1.6 Å from the nearest part of the defect", "neighbours_in_r²SCAN": "1 P at 1.65 Å and 2 Hf at 2.12 to 2.24 Å", "Bader_charge_in_r²SCAN_e": -1.46, "against": "the line of O on the same kind of site in the perfect crystal", "shift_eV": {"r²SCAN": 0.91, "HSE06": 0.89, "PBEsol": 0.84}, "shift_from_the_mean_line_of_all_its_sites_eV": {"r²SCAN": 0.67, "HSE06": 0.63, "PBEsol": 0.6}, "agreement_between_methods": "The three methods agree on the sign. They span 0.07 eV, or 8% of their mean size.", "parts_in_r²SCAN_eV": {"initial_state": 0.7, "screening": 0.21}, "alignment_and_images_included_in_r²SCAN_eV": -0.23, "reference_sites_in_r²SCAN": [{"share": 0.5, "neighbours": "4 Hf at 2.14 to 2.25 Å", "Bader_charge_e": -1.35, "shift_from_the_mean_eV": 0.24}, {"is_this_atom's": true, "share": 0.5, "neighbours": "3 Hf at 2.04 to 2.14 Å", "Bader_charge_e": -1.29, "shift_from_the_mean_eV": -0.24}]}, {"line": "O 1s", "atom": "O6", "which": "of the O at and around the defect, the one with the largest initial-state shift, which is on or near a site of its own, 2.8 Å from the nearest part of the defect", "neighbours_in_r²SCAN": "3 Hf at 2.06 to 2.11 Å", "Bader_charge_in_r²SCAN_e": -1.28, "against": "the line of O on the same kind of site in the perfect crystal", "shift_eV": {"r²SCAN": -1.0, "HSE06": -1.03, "PBEsol": -0.93}, "shift_from_the_mean_line_of_all_its_sites_eV": {"r²SCAN": -0.76, "HSE06": -0.77, "PBEsol": -0.69}, "agreement_between_methods": "The three methods agree on the sign. They span 0.10 eV, or 10% of their mean size.", "parts_in_r²SCAN_eV": {"initial_state": -0.92, "screening": -0.08}, "alignment_and_images_included_in_r²SCAN_eV": -0.23, "reference_sites_in_r²SCAN": [{"is_this_atom's": true, "share": 0.5, "neighbours": "4 Hf at 2.14 to 2.25 Å", "Bader_charge_e": -1.35, "shift_from_the_mean_eV": 0.24}, {"share": 0.5, "neighbours": "3 Hf at 2.04 to 2.14 Å", "Bader_charge_e": -1.29, "shift_from_the_mean_eV": -0.24}]}], "structure_in_r²SCAN": {"shape": "One P lies 0.58 Å from a 7-fold site of Hf, with 3 O at 1.65 to 1.70 Å.", "largest_force_eV_per_Å": 0.02, "triplet_above_the_closed_shell_at_this_structure_and_k_point_eV": 3.63, "nearest_and_most_shifted_atoms": {"columns": "atom, x, y and z (Å from the defect's middle), Bader charge (e), and initial-state shift (eV; Hf 4f, O 1s and P 2p) from its own site in the perfect crystal, or for one of the defect's own atoms from its reference", "rows": ["P1 0.000 0.000 0.000 +2.27 -2.73", "O2 -0.685 1.258 0.815 -1.46 +0.70", "O3 -1.292 -1.045 -0.095 -1.45 +0.76", "O4 -0.291 0.573 -1.569 -1.43 +0.76", "O5 2.286 1.096 -1.013 -1.30 -0.80", "O6 1.295 -1.767 1.713 -1.28 -0.92", "O7 1.767 -1.838 -1.134 -1.28 -0.75", "O8 1.790 1.019 1.928 -1.30 -0.80", "Hf9 -2.006 -0.601 -2.092 +2.63 +0.06", "O10 -3.037 0.978 -0.849 -1.35 -0.07", "Hf11 1.042 2.008 -2.466 +2.65 -0.08", "Hf12 0.162 1.976 2.760 +2.65 -0.15", "O13 -0.738 -2.049 -2.722 -1.31 -0.01", "Hf14 -2.409 2.461 0.561 +2.64 -0.05", "O15 -1.614 -2.101 2.473 -1.30 -0.13", "Hf16 2.726 2.361 0.559 +2.66 -0.33", "O17 3.621 -2.011 2.429 -1.29 -0.46"]}, "references": {"P_Hf(+1)": "One P lies 0.67 Å from a 7-fold site of Hf, with 4 O at 1.54 to 1.60 Å. Of the host's other atoms, these have drawn apart: Hf–O from 2.24 to 3.00 Å."}, "primitive_cell_Å": ["5.1136 0.0000 -0.0068", "0.0000 5.1816 0.0000", "-0.8647 0.0000 5.2237"], "supercell_matrix": [[-1, 2, -1], [1, 2, 1], [2, -1, -1]], "nearest_image_Å": 12.4}, "run_times": ["r²SCAN relaxation in VASP, with core levels and a triplet's single point, 2 runs (144 atoms): 679 to 1,447 s each on 16 vCPUs (AMD EPYC).", "r²SCAN relaxation of the perfect cell in VASP, with core levels and Bader charges (144 atoms): 341 s on 16 vCPUs (AMD EPYC).", "r²SCAN single point in VASP, and its Bader charges in critic2, 3 runs (144 atoms): 257 to 327 s each on 16 vCPUs (AMD EPYC).", "r²SCAN single points without a core hole and with each, in VASP, from a semilocal warm-up, 3 runs (144 atoms): 465 to 1,331 s each on 16 vCPUs (AMD EPYC).", "HSE06 single point without a core hole, in VASP, from a semilocal warm-up, 3 runs (144 atoms): 1,096 to 2,099 s each on 16 vCPUs (AMD EPYC, Intel Xeon).", "HSE06 single point with a core hole, in VASP, from a semilocal warm-up, 6 runs (144 atoms): 1,109 to 2,057 s each on 16 vCPUs (AMD EPYC, Intel Xeon).", "PBEsol single points without a core hole and with each, in VASP, from a semilocal warm-up, 3 runs (144 atoms): 176 to 549 s each on 16 vCPUs (AMD EPYC).", "PBEsol single point without a core hole, in VASP, from a semilocal warm-up (144 atoms): 222 s on 16 vCPUs (AMD EPYC)."]}